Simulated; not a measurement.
{"material": "an amorphous solid of 71.0% In₂O₃, 29.0% ZnO by moles", "nominal_atomic_percent": {"In": 34.38, "O": 58.59, "Zn": 7.03}, "how_its_cells_were_made": "The learned potential PET-MAD-S 1.6 cooled 6 melts of about 99 atoms (starting temperature 3000 to 3600 K) at 65 to 240 K/ps, with its pressure corrected to DFT's, to 45% of their starting temperature, and then to 300 K in a few ps. VASP, in r²SCAN+rVV10 without spin, then relaxed each glass's atoms and volume at 0 K. Springs kept the hot anions from pairing. So fast a quench leaves more disorder than a real glass has, and the composition may really crystallise or unmix.", "remarks": ["Some of these results are doubtful; see the notes after them."], "cells": 5, "density": {"method": "The volume that VASP's r²SCAN+rVV10 gave after the learned potential's quench.", "known_error": "It was 4% from the measured density (root mean square) in 45 oxide glasses and dense films.", "g_per_cm3": 6.79}, "thermal_conductivity": {"method": "Calculated by the harmonic theory of Allen and Feldman, in r²SCAN+rVV10 without spin, by our plane-wave PAW DFT code. That relaxed each cell's atoms again at its volume, to 0.003 eV/Å, and found its force constants by perturbation theory, at 500 eV and Γ. They were interpolated to 4×4×4 wavevectors, with the long-ranged forces of the Born charges. A mode's diffusivity sums its couplings to the others by the heat flux, and we gave that sum's delta function a Gaussian's standard deviation of 0.97 to 1 meV, which is four spacings of the lower half of the modes. The modes have Bose–Einstein statistics, and the structure is frozen at every temperature. Anharmonicity, the long free paths of sound waves, any electrons' heat and a film's interfaces are left out.", "known_error": "It usually reads low, and it failed its check on films. For about 55 bulk oxide glasses at room temperature, it gave a median 0.8 of the measured value, and 0.65 to 1.1 for eight in ten. About a quarter of those were measured as diffusivities, which we multiplied by our own heat capacities. For 19 oxide and nitride films the median was 0.8 too, but that range was 0.5 to 1.6, and it predicted the changes between one laboratory's films no better than assuming none. In–Zn and In–Ga–Zn oxides read 0.45 to 0.75, and no oxide of Hf or Zr could be checked. Other temperatures are nearly unchecked, and the cold values can be much lower still, as Si₃N₄'s was at 100 K.", "numerical_tests": "In tests on three to fourteen oxide cells each, other k-points, a higher cutoff or HSE06 moved the value at 300 K by under 2%. Twice the atoms moved Al₂O₃'s by 2%, and SiO₂'s by −1 ± 8%. VASP's force constants, with our own sum, agreed within 3% in two cells.", "cautions": ["Some of these results are doubtful; see the notes after them."], "at_300_k_w_per_m_k": 0.817, "its_standard_error_over_the_cells": 0.01, "by_cell_at_300_k_w_per_m_k": {"1": 0.819, "2": 0.839, "3": 0.831, "4": 0.815, "5": 0.778}, "thermal_diffusivity_at_300_k_mm2_per_s": 0.321, "by_temperature_w_per_m_k": {"100 K": 0.467, "150 K": 0.609, "200 K": 0.707, "250 K": 0.772, "300 K": 0.817, "400 K": 0.869, "500 K": 0.897, "600 K": 0.913}, "notes_on_the_results": {"cautions": ["In cell 2, the Bragg reflections are near or over our limit for a glass, so there may be some crystalline order."]}}, "minimum_thermal_conductivity": {"method": "Cahill and Pohl's formula, for comparison, with the speeds of sound from Voigt's averages of VASP's r²SCAN+rVV10 elastic constants. For those a learned potential proposed how the ions follow a strain.", "known_error": "For about 75 oxides and nitrides, the value at 300 K was a median 1.0 times the measured one, and 0.7 to 1.6 for eight in ten. Such cells' Young's moduli average about a fifth under the measured ones, so the speeds are probably a tenth low.", "longitudinal_and_transverse_speeds_km_per_s": [4.96, 2.42], "at_300_k_w_per_m_k": 0.88, "at_high_temperature_w_per_m_k": 0.98}, "thermodynamics": {"method": "Our harmonic sums over the same r²SCAN+rVV10 modes of our DFT code, at constant volume.", "known_error": "They weren't checked against measurements. They leave out anharmonicity, expansion, the glass transition and the configurational entropy.", "heat_capacity_j_per_g_k": {"100 K": 0.172, "150 K": 0.248, "200 K": 0.305, "250 K": 0.346, "300 K": 0.374, "400 K": 0.409, "500 K": 0.428, "600 K": 0.439}, "vibrational_entropy_at_300_k_j_per_k_and_mole_of_atoms": 22.7, "zero_point_energy_mev_per_atom": 59.0}, "vibrations": {"method": "Our sums over the same harmonic r²SCAN+rVV10 modes and Allen–Feldman diffusivities of our DFT code, with the cells pooled. A participation ratio is 1 where all atoms share a mode's energy equally.", "known_error": "They weren't checked against measurements. In four cells of various glasses, VASP's wavenumbers agreed within about 5 cm⁻¹ (root mean square). So small a cell describes the lowest band poorly, and overstates a localised mode's participation ratio.", "columns": ["per cent of the modes", "their mean diffusivity in mm²/s", "per cent of the conductivity at 300 K", "their mean participation ratio at Γ", "per cent of the infrared intensity at Γ, by the Born charges of every cell"], "by_wavenumber_per_cm": {"0 to 50": [2.0, 0.833, 6.6, 0.21, 0.2], "50 to 100": [10.1, 0.468, 18.2, 0.29, 1.5], "100 to 150": [13.1, 0.412, 20.3, 0.32, 2.7], "150 to 200": [9.9, 0.389, 14.1, 0.35, 4.0], "200 to 250": [8.6, 0.252, 7.7, 0.35, 5.9], "250 to 300": [6.7, 0.178, 4.0, 0.28, 10.8], "300 to 350": [6.9, 0.222, 4.8, 0.26, 14.4], "350 to 400": [6.9, 0.265, 5.4, 0.27, 16.9], "400 to 450": [7.3, 0.283, 5.7, 0.29, 19.0], "450 to 500": [7.4, 0.27, 5.2, 0.29, 10.1], "500 to 550": [6.8, 0.247, 3.9, 0.28, 6.0], "550 to 600": [6.5, 0.192, 2.7, 0.22, 3.8], "600 to 650": [5.0, 0.117, 1.2, 0.13, 2.7], "650 to 700": [2.3, 0.05, 0.2, 0.06, 1.6], "700 to 750": [0.5, 0.017, 0.0, 0.02, 0.5]}}, "dielectric_response": {"method": "Perturbation theory in r²SCAN+rVV10 by our DFT code, on a shifted 2×2×2 mesh, with the ions' part from the harmonic modes at Γ. One soft mode can dominate that part in a cell, so these are medians over every cell.", "known_error": "These weren't themselves checked against measurements. In 356 oxide cells both constants were a median 2% above those of a method in VASP, whose static constant erred by about 25% against measured oxides. That one was 1.6 to 1.8 times too high for five of nine films with much La or Zr, and only 0.4 to 0.6 of the four highest measured constants, those of Nb₂O₅, SrTa₂O₆, LaLuO₃ and a bismuth borate.", "electronic_dielectric_constant": 4.6, "static_dielectric_constant": 16.3, "mean_born_charges_e": {"In": 3.27, "O": -2.17, "Zn": 2.16}}, "notes_on_the_results": {"remarks": ["2 of the 6 melts showed Bragg peaks at first, and ended amorphous only when cooled again, faster.", "1 of the 6 melts ended with crystallites or stacked layers, and is left out."]}, "run_times": ["r²SCAN+rVV10 relaxation, perturbation theory with a field and Allen–Feldman sums in our DFT code, 5 runs (99 atoms): 611 to 849 s each on 16 vCPUs (AMD EPYC)."]}